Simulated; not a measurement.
{"step": "Al(N(CH3)2)* + H* → Al* + HN(CH3)2*", "face": "RuAl(100)", "about": "Part of a network of reactions for the thermal atomic layer deposition of RuAl on itself. The slab was cut from the crystal at rev-vdW-DF2's lattice (a = 2.993 Å), and is 8.8 Å thick, with its lowest 57% of atoms held and Al outermost. In rev-vdW-DF2 it had the lowest surface energy of 8 endings of 5 low-index faces that aren't polar, each in its smallest cell, at chemical potentials midway between those of the film's equilibria with its two neighbouring solids. In rev-vdW-DF2's tests of this slab with Cl, CO and an adatom, a finer k-mesh than the energies' moved an energy of adsorption by up to 0.02 eV (0.9%), a wider cell (where the site was the same) by 0.02 eV (0.9%), and more held layers by 0.02 eV (1.2%), where the percentages are of those energies' mean size.", "method": "Plane-wave PAW DFT in our DFT code. rev-vdW-DF2 made the structures and vibrations, from starts that learned potentials proposed, and r²SCAN+rVV10, optB88-vdW and RPBE are single points on those structures. optB88-vdW is close kin to rev-vdW-DF2, so their agreement shows little, and RPBE has no dispersion, so it binds large fragments too weakly. A star marks what is adsorbed. Each fragment is alone in its cell on a clean face, where a film that grows is crowded and rough. Energies are electronic, with no zero-point energy unless they say so. The slab is Al48Ru36, with its lowest 48 atoms held, in a cell of 1.07 nm² by 27.5 Å, with a dipole correction. Its k-mesh is 2×2 shifted for structures and 3×3 for energies, which are extrapolated from a Gaussian smearing of 0.2 eV. Each energy had a search for lower electronic states. rev-vdW-DF2's also tested for a magnet, and the other methods have spin only where it found one. Wavenumbers are with the slab held still, so by the reduced mass the stretch of a bond to one of its atoms is too low, by up to about half where that atom is much the lighter. Reactants and products are each at their lowest found, and apart, from runs that aren't among those timed here. Atoms count as bonded within 1.22 times the sum of their covalent radii plus 0.1 Å, and hollows of different stacking aren't told apart.", "search": "The learned potential PET-MAD began 18 scans and 40 guesses with the bonds half made, and refined the lowest, which it also tried at 24 other places. Another learned potential climbed from 32 copies of the lowest tops. DFT tried 3 of the lowest paths, and a lower one may exist. Moves between sites and conformers are taken to be faster than the step. One calculator jumped between all these structures, which is the likely cause of any warning on its trajectory's energy.", "known_errors": ["Against 15 barriers of small molecules on Ru, Rh, Ir and NiAl, derived from measurements (three are those of functionals that match molecular beams, one of them RPBE), the mean absolute error was 0.41 eV (46% of the mean size) in rev-vdW-DF2, 0.50 (55%) in r²SCAN+rVV10, 0.35 (39%) in optB88-vdW and 0.16 (18%) in RPBE. On average rev-vdW-DF2 put the 7 from the gas 0.56 eV (77%) too low, the 5 splittings on the surface 0.29 eV (31%) too low and the 3 recombinations 0.28 eV (22%) too high. In rev-vdW-DF2, 29 differences between them of over 0.2 eV (0.87 on average) were 58% off, and 86% had the right sign. So rev-vdW-DF2 missed our pass mark (0.2 eV and 25%, with differences under 50% off and 85% right in sign). RPBE met it. Trends between faces are barely tested. No measured case had a halogen, a precursor or a large ligand, or was on Mo or a silicide.", "In all 26 whole reactions that were checked against tabulated enthalpies (of metal halides, carbonyls and RuO₄), all four methods put the way from the gaseous precursor to the film too far uphill, by a mean 1.6 to 1.9 eV a molecule (47% to 57% of the mean size). Their spread doesn't show this error, and how it's shared among the steps is unknown.", "A random 162 steps were searched again on PET-MAD alone, about three times as hard and from another seed. In rev-vdW-DF2 its top was over 0.1 eV lower (about 14% of a typical barrier) in 24, and that much higher in 11. Only 10 of the lower ones were converged saddles that lead to the products, and those were at most 0.5 eV lower.", "As a test of the program alone, VASP made r²SCAN+rVV10 single points on the same structures for 1099 steps of smaller fragments without spin. Its barriers differed from our DFT code's by a mean 0.004 eV (0.6% of their mean size), and by at most 0.03."], "outcome": "The top is a saddle that was converged on DFT's forces, with a negative curvature along its mode. DFT relaxations from its two sides gave the structures before and after it. Those could stop at 0.05 eV/Å, so either may be a shelf and no true minimum.", "top_above_the_reactants_eV": {"rev-vdW-DF2": 1.72, "r²SCAN+rVV10": 1.7, "optB88-vdW": 1.86, "RPBE": 1.81, "range": "0.16 eV, 9% of their mean size (0.16 eV without RPBE)"}, "reaction_energy_eV": {"rev-vdW-DF2": 0.54, "r²SCAN+rVV10": 0.42, "optB88-vdW": 0.63, "RPBE": 0.37, "range": "0.26 eV, 53% of their mean size (0.21 eV without RPBE)", "signs": "agree"}, "rates": {"about": "By transition-state theory, at kT/h over the highest in free energy of the top and the two sides, with no tunnelling, diffusion or count of equivalent paths. Where two fragments meet, a constant is per site, and is to be multiplied by both coverages. The adsorbate's atoms vibrate harmonically on a rigid slab, with imaginary modes and those under 50 cm⁻¹ raised to that, which understates the entropy of what is loosely bound.", "°C": [200, 300, 400], "forward": {"rev-vdW-DF2_zero_point_change_to_the_top_eV": -0.08, "rev-vdW-DF2_prefactor_over_the_top_at_300_°C_per_s": "4.1e+13", "log10_rate_constant_per_s": {"rev-vdW-DF2": [-4.0, -0.8, 1.4], "r²SCAN+rVV10": [-3.7, -0.6, 1.6], "optB88-vdW": [-5.5, -2.1, 0.3], "RPBE": [-4.9, -1.6, 0.7], "range": [1.8, 1.5, 1.3], "range_without_RPBE": [1.8, 1.5, 1.3]}}, "backward": {"rev-vdW-DF2_zero_point_change_to_the_top_eV": -0.26, "rev-vdW-DF2_prefactor_over_the_top_at_300_°C_per_s": "1.3e+13", "log10_rate_constant_per_s": {"rev-vdW-DF2": [3.1, 4.9, 6.2], "r²SCAN+rVV10": [2.2, 4.2, 5.6], "optB88-vdW": [2.6, 4.5, 5.9], "RPBE": [0.3, 2.6, 4.3], "range": [2.8, 2.3, 1.9], "range_without_RPBE": [0.9, 0.7, 0.6]}}}, "in_rev-vdW-DF2": {"apart": {"Al(N(CH3)2)*": "Al to 4 Al; N to 1 Al", "H*": "H to 1 Al", "Al*": "Al to 4 Al", "HN(CH3)2*": "N to 1 Al"}, "along_the_path": {"before": {"eV_against_the_top_on_the_structures_mesh": -1.54, "parting_Al1–N6_Å": 2.04, "forming_N6–H11_Å": 2.86, "bonded": "Al to 4 Al; N to 1 Al; H to 1 Ru"}, "top": {"eV_against_the_top_on_the_structures_mesh": 0.0, "parting_Al1–N6_Å": 3.14, "forming_N6–H11_Å": 1.45, "bonded": "Al to 4 Al; N to 1 Al; H to 1 Al"}, "after": {"eV_against_the_top_on_the_structures_mesh": -0.78, "parting_Al1–N6_Å": 3.32, "forming_N6–H11_Å": 1.04, "bonded": "Al to 4 Al; N to 1 Al"}}, "at_the_top": {"bonds_to_the_slab_Å": {"Al1–Al(s)": [2.7, 2.77, 2.78, 2.88], "N6–Al(s)": [1.99], "H11–Al(s)": [1.98]}, "own_bonds_Å": {"C2–N6": 1.46, "N6–C7": 1.46}, "bader_charge_e": -0.73, "bader_charges_e": {"Al1": -0.09, "C2": 0.31, "N6": -1.23, "C7": 0.3}, "work_function_eV": {"clean": 3.36, "with_it": 3.5}, "largest_move_of_a_slab_atom_Å": 0.2, "wavenumbers_cm-1": "1305i 88 94 109 118 121 146 149 185 237 244 328 462 897 903 1024 1065 1068 1150 1188 1203 1370 1397 1404 1419 1431 1449 2862 2865 2922 2927 2937 2942", "structure_Å": "Al1 0.00 0.00 1.94; C2 -0.50 -3.56 2.78; H3 -0.30 -4.56 3.19; H4 -0.72 -2.88 3.62; H5 -1.42 -3.60 2.16; N6 0.62 -3.08 1.98; C7 1.84 -3.07 2.78; H8 2.69 -2.72 2.17; H9 1.76 -2.39 3.64; H10 2.07 -4.09 3.17; H11 0.82 -4.04 0.91; Al(s) -1.99 -0.68 0.13; Al(s) -0.37 1.86 0.02; Al(s) 2.10 0.15 0.12; Al(s) 0.46 -2.24 0.18"}}, "run_times": ["a search for a fragment's poses with the learned potential PET-MAD (94 atoms): 491 s on 16 vCPUs (AMD EPYC).", "a search for a step's saddles with the learned potential PET-MAD (95 atoms): 2,312 s on 16 vCPUs (AMD EPYC).", "rev-vdW-DF2 search for a saddle and its ends in our DFT code, with the learned potential PET-MAD choosing the steps, 2 runs (95 atoms): 652 to 791 s each on 16 vCPUs (AMD EPYC).", "rev-vdW-DF2 relaxation of a slab in our DFT code (84 atoms): 28 s on 16 vCPUs (AMD EPYC).", "rev-vdW-DF2 single point on a slab in our DFT code, with a search for lower electronic states, 3 runs (84 to 95 atoms): 16 to 339 s each on 16 vCPUs (AMD EPYC).", "r²SCAN+rVV10 single point on a slab in our DFT code, with a search for lower electronic states, 2 runs (84 to 95 atoms): 105 to 166 s each on 16 vCPUs (AMD EPYC).", "optB88-vdW single point on a slab in our DFT code, with a search for lower electronic states, 2 runs (84 to 95 atoms): 30 to 68 s each on 16 vCPUs (AMD EPYC).", "RPBE single point on a slab in our DFT code, with a search for lower electronic states, 2 runs (84 to 95 atoms): 25 to 50 s each on 16 vCPUs (AMD EPYC).", "searches for saddles and their ends with a learned potential, and not DFT (95 atoms): 7 s on one shared H100.", "rev-vdW-DF2 force constants of an adsorbate by finite differences in our DFT code, 2 runs (95 atoms): 499 to 693 s each on 16 vCPUs (AMD EPYC)."]}